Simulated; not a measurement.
{"formula": "SrZr4(AsO4)6", "space_group": "R-3", "property": "point defect", "of": {"defect": "Zr vacancy", "site": ["Zr", "6c", 0, 0, 0.1469]}, "method": {"name": "r²SCAN supercell at one k-point, searched from several starting structures in PBEsol, corrected for its size, and set against HSE06's band edges", "program": "VASP 6.6.1, with our DFT code for the band edges and the permittivity, and pydefect 0.10.1 for the correction"}, "notes": ["Only the nearest neighbours are listed, so longer bonds may be left out.", "The remaining notes are on the crystal's structure and ground state.", "The gap in r²SCAN is typically 20 to 30% too narrow, by our tests."], "caution": "Some of these results are doubtful; see the notes after them.", "values": {"stable_charges": null, "transition_levels": null, "formation_energy_with_fermi_level_at_valence_band_top_eV": null, "formation_energy_with_fermi_level_in_mid_gap_eV": null}, "structure": {"cell": {"a": 8.992, "c": 24.056}, "sites": [["Sr", "3a", 0, 0, 0], ["Zr", "6c", 0, 0, 0.1469], ["Zr", "6c", 0, 0, 0.3561], ["As", "18f", 0.0073, 0.287, 0.7477], ["O", "18f", 0.0131, 0.1811, 0.0862], ["O", "18f", 0.0019, 0.8111, 0.192], ["O", "18f", 0.0727, 0.2191, 0.4016], ["O", "18f", 0.0805, 0.216, 0.696]], "relaxed_in": "r²SCAN", "starting_structure": "a calculated one from the Materials Project"}, "ground_state": {"method": "r²SCAN", "program": "our DFT code", "energy_above_hull_meV_per_atom": 0, "magnetic_order": "none"}, "notes_on_the_results": {"notes": ["Charges from +2 to −4 were calculated, in a supercell of 105 atoms whose images lie 9.6 Å apart. There, at one mean-value k-point, away from Γ, VASP relaxed 50 defect structures with PBEsol, and then, with r²SCAN, the best at each charge that the defect held. A relaxation stops, often at its first step in the second functional, once it is predicted to gain under 4 meV more in the first or 8 meV in the second, and that gain is counted. One that runs out of steps may have up to 50 meV left. The size correction (after Kumagai and Oba) uses a static permittivity of 9.4 to 12.5 by axis. Of two sites it is on the one that is lowest at a charge of −4, by 0.05 eV in PBEsol. Its other charges were started only there, and on another site its levels may differ.", "The band edges are HSE06's, by our DFT code, 6.4 eV apart. Aligned by the mean electrostatic potential, HSE06's valence-band top lies 0.81 eV below r²SCAN's, and its conduction-band bottom 0.44 eV above r²SCAN's, whose gap is 5.15 eV with the supercell's settings. Unless it is said below, a deep level stays put while those edges move, so its depth changes by that edge's shift.", "The defect's levels aren't settled, since at a charge of 0 a run didn't finish or didn't settle, and at a charge of +2 the whole cell rearranged. Started from the same rearrangement, the perfect supercell gains nothing that matters in PBEsol, so the rearrangement is the defect's own, and reaches too far for this cell.", "The study goes on without counting those runs of the defect, so none of the numbers below is settled. As the Fermi level rises through the gap, the defect's charge goes from +2 to +1, then 0, then −2, then −4. (+2/+1) lies 0.84 eV above the valence-band top and 5.56 eV below the conduction-band bottom. (+1/0) lies 1.52 eV above the valence-band top and 4.88 eV below the conduction-band bottom. (0/−2) lies 2.46 eV above the valence-band top and 3.94 eV below the conduction-band bottom. It takes more than one electron at once (negative U), and there the charge −1 lies 0.77 eV higher. (−2/−4) lies 3.43 eV above the valence-band top and 2.97 eV below the conduction-band bottom. It takes more than one electron at once, but there the charge −3 lies 0.06 eV higher, so near that a negative U isn't shown.", "At a charge of −4, its 6 nearest O (at first 2.02 to 2.15 Å away) move by up to 0.5 Å outwards and 0.1 Å inwards. At a charge of −2, one O atom nearby moves 1.8 Å, and then has 1 O at 1.49 Å, while 2 other O atoms move 1.0 to 1.3 Å. At a charge of 0, one O atom nearby moves 1.7 Å, and then has 2 O at 1.46 Å. At a charge of +1, with one unpaired electron and 56% of the atoms' spin on one O, one O atom nearby moves 1.8 Å, and then has 2 O at 1.41 to 1.45 Å. At a charge of +2, one O atom nearby moves 1.8 Å, and then has 2 O at 1.43 to 1.47 Å, while 3 other O atoms move 0.9 to 1.0 Å, and 5 atoms have between them formed 3 O–O bonds of 1.43 to 1.50 Å.", "Formation energy, not settled: 6.05 eV with the Fermi level in mid-gap (5.17 eV at the valence-band top and −6.30 eV at the conduction-band bottom), under the conditions of growth that favour the defect most, with a chemical potential, counted from the element at 0 K, of −9.34 eV for Zr, in equilibrium with O₂ gas at 1000 K and 1 bar, solid SrAs₂O₆ from the Materials Project and solid ZrAs₂O₇ (structure by analogy). Under the conditions that favour it least, it costs 1.40 eV more. Where the energy is below zero, the defect would form until it had moved the Fermi level.", "At a charge of −4 the defect can capture a hole from the valence-band top, which frees 3.37 eV. Its luminescence isn't settled, since its levels aren't, so these numbers are only for information. The atoms then move, by 5.9 amu^½ Å in mass-weighted distance, and give 1.00 eV to phonons, so the emission peaks at 2.36 eV. Of that relaxation, 0.36 eV is the correction for the cell's size, mostly for the ions' polarisation beyond it. The motion and its forces are only those within the cell. By the forces that set off that motion, the phonons' mean energy is 65 meV, and so the Huang–Rhys factor is 16. That makes the band 0.60 eV wide at half its height in the cold, and 0.65 eV at 300 K. The two states' parabolas cross 1.4 eV up, which is the classical barrier to capture without light. Any error in HSE06's gap passes into these energies. This capture is at the level (−3/−4), 3.37 eV above the valence-band top and 3.03 eV below the conduction-band bottom. That isn't among the levels above, since the state at a charge of −3 misses being stable by 0.06 eV where it comes nearest. In that state, with one unpaired electron and 92% of the atoms' spin on two O, its 6 nearest O (at first 2.02 to 2.15 Å away) move by up to 0.5 Å outwards and 0.2 Å inwards.", "At a charge of +2, 0 and −1 at least one starting structure didn't settle, or rearranged the whole cell, and is left out. At a charge of −2 or above, the vacancy's holes can bond the anions around it in many ways. So further starting structures brought those anions together, or moved one towards the empty site. The most promising new structures, if any, were also relaxed in r²SCAN, and count where it finds them clearly lower. A still lower one isn't ruled out."], "on_the_method": {"known_error": "This sort of defect wasn't checked systematically, but donors' levels deeper than 0.1 eV were 0.4 eV from measured ones on average, and anion vacancies' 0.6 eV; formation energies were 0.5 eV off for Schottky and Frenkel pairs, nearly all in halides, and a like calculation of neutral oxygen vacancies was 0.8 eV off."}}, "run_times": {"this_property": ["Our DFT code, r²SCAN single point (35 atoms, 16 k-points): 10 s on 4 vCPUs (AMD EPYC).", "Our DFT code, HSE06 single point with band energies (35 atoms, 16 k-points, bands at 2 k-points): 2.6 min on 16 vCPUs (AMD EPYC).", "Our DFT code, r²SCAN single point with band energies (35 atoms, 50 k-points, bands at 4 k-points): 12 s on 16 vCPUs (AMD EPYC).", "Our DFT code, r²SCAN DFPT Γ-point phonons, permittivity and Born charges with their ground state (35 atoms, 16 k-points, further k-points of its own for the field's response): 83 s on 16 vCPUs (AMD EPYC).", "pydefect, finite-size charge corrections, 44 runs: 2 to 5 s each on 4 vCPUs, summing to 2.0 min.", "Its runs, timed or not, include those on the perfect crystal, and any on an element, but not those behind its hull of competing phases."]}}